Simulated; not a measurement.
{"formula": "Rb3PS4", "space_group": "Pnma", "property": "orbital make-up of the electronic states", "method": {"name": "r²SCAN+rVV10, with Löwdin's projections of the states", "program": "our DFT code", "known_error": "In our tests on 61 crystals, our DFT code and VASP agreed within 0.05 eV on a centre and 1 point on a share nine times in ten, but another choice of orbitals often changes a share by 10 to 60% of itself, and typically moves a centre by 0.1 eV, or by 0.3 for an early metal's d and 0.7 for a metal's p."}, "notes": ["Our DFT code projects the states on free atoms' orbitals, made orthogonal by Löwdin's method, and our own script averages over energy, so counts and shares are approximate.", "A shell's centre is the mean energy of the middle 80% of its filled states, over all its element's atoms, and its marks are the means around their 10% and 90% points. Its count includes its share of the bonds, so a formally empty shell has one too.", "Energies are from the valence-band top, and states are counted down to −17 eV. A shell may have gaps between its marks, so its centre is a mean and needn't be a level. Weight in a distant band can pull a mark far out, and the centre too.", "The shares of the highest filled and the lowest empty state are means over any states that are degenerate with them. Those within 0.3 eV can differ, since a flatter band nearby can outweigh that state.", "These states are calculated without spin–orbit coupling, which would split Rb 4p.", "The remaining notes are on the crystal's structure and ground state.", "The gap in r²SCAN+rVV10 is typically 20 to 30% too narrow, by our tests."], "caution": "Some of these results are doubtful; see the notes after them.", "structure": {"cell": {"a": 9.243, "b": 10.911, "c": 9.225}, "sites": [["Rb", "4c", 0.1547, 0.25, 0.0912], ["Rb", "8d", 0.0401, 0.5401, 0.2949], ["P", "4c", 0.223, 0.25, 0.5207], ["S", "4c", 0.0184, 0.25, 0.4318], ["S", "4c", 0.2096, 0.25, 0.7422], ["S", "8d", 0.1709, 0.5948, 0.9551]], "relaxed_in": "r²SCAN+rVV10", "starting_structure": "a measured one from the Crystallography Open Database"}, "values": {"filled_shells": {"Rb 4p": {"electrons_per_atom": 6.0, "centre_eV": -10.14, "lower_mark_eV": -10.6, "upper_mark_eV": -9.9}, "P 3p": {"electrons_per_atom": 2.8, "centre_eV": null, "lower_mark_eV": null, "upper_mark_eV": -4.2}, "S 3p": {"electrons_per_atom": 4.9, "centre_eV": -1.6, "lower_mark_eV": -5.0, "upper_mark_eV": -0.2}}, "shares_within_0.3_eV_of_the_valence_band_top_percent": {"S 3p": 97, "the rest": 2}, "shares_within_0.3_eV_of_the_conduction_band_bottom_percent": {"S 3p": 44, "P 3p": 2, "the rest": 54}, "shares_of_the_highest_filled_state_percent": {"S 3p": 99, "the rest": 1}, "shares_of_the_lowest_empty_state_percent": {"S 3p": 33, "the rest": 67}}, "ground_state": {"method": "r²SCAN+rVV10", "program": "our DFT code", "energy_above_hull_meV_per_atom": 0, "magnetic_order": "none"}, "notes_on_the_results": {"notes": ["Part of P 3p lies far down, among the s bands, which pull its lower mark down to −12.2 eV, and can pull its centre too, which comes out at −7.17 eV, so neither is given as a value.", "The highest energy at which Rb 4p holds most of the states is −9.79 eV, and the next band begins 2.15 eV above that.", "The rest of the states lies in shells that aren't named, such as most elements' outer s, or in no orbital, as between the atoms. At the conduction-band bottom it is so large that the named shells are a poor description. Most metals' empty p shells aren't projected on, so their neighbours' counts and shares take in part of that weight.", "The remaining notes are on the crystal's structure and ground state.", "Learned potentials relaxed some other structures of this formula and put them higher, and DFT didn't calculate them, so one may still be lower."]}, "run_times": {"this_property": ["Our DFT code, r²SCAN+rVV10 single point with density of states (32 atoms, 3×3×3 k-mesh, 180-point k-mesh for the density of states): 70 s on 16 vCPUs (AMD EPYC)."]}}